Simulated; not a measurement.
{"formula": "V12AlSn2Sb", "space_group": "Pmmm", "property": "altermagnetism and spin splitting", "method": {"name": "r²SCAN", "program": "dft", "known_error": "Its classing of a given order agreed with a second analysis for all 137 antiferromagnets in our tests, so it is as sure as the calculated order and structure."}, "notes": ["In the calculated order, spins are opposed in all of the V1–V1 pairs at 2.28 Å and in all of the V3–V3 pairs at 2.35 Å. An element's sites are numbered as they come in the structure. The real crystal's pattern can be another.", "The values leave out spin–orbit coupling."], "caution": "The crystal's structure or ground state is in some doubt; see the notes after the results.", "structure": {"cell": {"a": 4.906, "b": 4.934, "c": 9.764}, "sites": [["V", "2i", 0.2676, 0, 0], ["V", "2j", 0.2528, 0, 0.5], ["V", "2r", 0, 0.5, 0.1205], ["V", "2r", 0, 0.5, 0.3727], ["V", "4v", 0.5, 0.2556, 0.243], ["Al", "1f", 0.5, 0.5, 0], ["Sn", "2q", 0, 0, 0.2491], ["Sb", "1h", 0.5, 0.5, 0.5]], "relaxed_in": "r²SCAN", "starting_structure": "a calculated one, made by putting other elements into a structure from the Materials Project or the Crystallography Open Database and relaxing it with the learned potential PET-OMat"}, "values": {"is_altermagnet": false, "largest_spin_moment_within_a_sphere_μB": 0.8}, "ground_state": {"method": "r²SCAN", "program": "dft", "energy_above_hull_meV_per_atom": 49, "magnetic_order": "antiferromagnetic"}, "notes_on_the_results": {"notes": ["It isn't an altermagnet, since an inversion takes one spin's atoms to the other's, which makes the two spins' bands the same at every k-point. None of the orders that were searched is one.", "The remaining notes are on the crystal's structure and ground state.", "DFT often gives a metal weak moments that the real one lacks, so this one's may not be real.", "In its magnetic order, a distortion strains the crystal by up to 0.4% and shifts atoms by up to 0.05 Å, which is averaged out in the structure that is given."]}}